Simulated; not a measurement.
{"formula": "Mg5ZnCl12", "space_group": "C2/m", "property": "refractive index and optical absorption", "method": {"name": "r²SCAN+rVV10 by independent particles, moved to HSE06's gap, without excitons, local fields, phonons or spin–orbit coupling", "program": "dft", "known_error": "In our tests on 54 crystals with direct gaps over 1.2 eV, it missed the refractive index measured below the gap by 3% on average, while Abbe numbers were about a quarter too high, and absorption near the edge was often only half the measured."}, "notes": ["Local fields would lower the index and the absorption most for light polarised perpendicular to its layers. In our tests on four layered semiconductors, that index less the one within the layers was 0.2 to 0.6 too high, so a large birefringence may be half the real one, and a small one many times too small or of the wrong sign.", "The onsets rest on HSE06's gap, which is too narrow in such halides, and leave out excitons, which lower a real edge and so take back part of that error. In our tests on five, that gap lay from 1.5 eV under the measured edge of absorption to 0.3 above it.", "The remaining notes are on the crystal's structure and ground state.", "The gap of a halide in r²SCAN+rVV10 is typically 25 to 35% too narrow, by our tests."], "structure": {"cell": {"a": 6.248, "b": 10.822, "c": 11.846, "beta": 100.13}, "sites": [["Mg", "2a", 0, 0, 0], ["Mg", "4g", 0, 0.3334, 0], ["Mg", "4h", 0, 0.1667, 0.5], ["Zn", "2d", 0, 0.5, 0.5], ["Cl", "4i", 0.2099, 0, 0.6169], ["Cl", "4i", 0.3725, 0, 0.1177], ["Cl", "8j", 0.2035, 0.3355, 0.6169], ["Cl", "8j", 0.1273, 0.1667, 0.8821]], "relaxed_in": "r²SCAN+rVV10", "starting_structure": "a calculated one from the Alexandria database"}, "values": {"refractive_index_at_long_wavelengths": 1.73, "electronic_permittivity": 2.99, "refractive_index_at_589_nm": 1.75, "refractive_index_at_589_nm_by_polarisation": {"perpendicular to the ab plane": 1.73, "along b": 1.76, "along a": 1.76}, "birefringence_at_long_wavelengths": 0.027, "birefringence_at_589_nm": 0.029, "abbe_number": 52, "onset_of_direct_absorption_at_1_per_μm_eV": 6.57, "onset_above_band_gap_eV": 0.06, "onset_of_direct_absorption_at_10_per_μm_eV": 6.94, "direct_absorption_at_589_nm_per_μm": 0, "efficiency_of_an_ideal_solar_cell_0.5_μm_thick_by_direct_absorption_percent": 0.0}, "ground_state": {"method": "r²SCAN+rVV10", "program": "dft", "energy_above_hull_meV_per_atom": 4, "magnetic_order": "none"}, "notes_on_the_results": {"notes": ["Every transition is moved up by 0.82 eV, which makes the least direct gap 6.51 eV, as in HSE06. That is also its band gap. The calculated cell is nearly 3 copies of a smaller one, whose bands it folds together, so the least direct gap here may be an indirect gap of that smaller cell.", "The transition across r²SCAN+rVV10's least direct gap, at Γ in this cell's folded zone, is allowed: its Kane energy 2|p|²/m is 1.88 eV, as a mean over polarisations.", "Some polarisation reaches 1 per μm at 6.52 eV, and at 6.73 eV all of them do, a spread of 0.22 eV. The first polarisation lies perpendicular to the ab plane and the last along a, 89° apart.", "Up to 14 eV, the mean ε₂, smoothed by 0.1 eV, has peaks of 0.68 at 7.1 eV, 1.4 at 8.2 eV, 7.3 at 10.0 eV and 6.4 at 11.8 eV."]}, "run_times": {"this_property": ["HSE06 single point with band energies (18 atoms, 18 k-points, bands at 6 k-points): 14 s on 16 vCPUs (AMD EPYC).", "r²SCAN+rVV10 single point with independent-particle optics (18 atoms, 42 k-points, 153 bands, k·p interpolation between the k-points): 2.0 min on 4 vCPUs (Intel Xeon).", "r²SCAN+rVV10 single point with independent-particle optics (18 atoms, 42 k-points, 1 k-point for the optics, 48 empty bands): 42 s on 4 vCPUs (Intel Xeon).", "Together these used 15 vCPU-minutes."]}}